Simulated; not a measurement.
{"formula": "SrFeBP2O8(OH)2", "space_group": "C2/c", "property": "orbital make-up of the electronic states", "method": {"name": "r²SCAN+U (U = 2.5 eV on Fe), with Löwdin's projections of the states", "program": "our DFT code", "known_error": "In our tests on eleven compounds of Cr to Ni, VASP's U, which acts on other orbitals than our DFT code's, gave the d states 1 to 9 points more of the valence edge, in one made the lowest empty state another band's, and moved the d states' centre up by up to 0.4 eV and the anion's p down by up to 0.6 in the five where those were compared, while another choice of orbitals often changes a share by 10 to 60% of itself."}, "notes": ["Our DFT code projects the states on free atoms' orbitals, made orthogonal by Löwdin's method, and our own script averages over energy, so counts and shares are approximate.", "A shell's centre is the mean energy of the middle 80% of its filled states, over all its element's atoms, and its marks are the means around their 10% and 90% points. Its count includes its share of the bonds, so a formally empty shell has one too.", "What a shell has below the lowest energy that is counted, as in the 2s bands of N, O and F, is left out, so its count can be short.", "Energies are from the valence-band top, and states are counted down to −12 eV. A shell may have gaps between its marks, so its centre is a mean and needn't be a level. Weight in a distant band can pull a mark far out, and the centre too.", "The U lowers the filled states of the shell that it acts on and raises the empty ones, so these figures depend on its size.", "The shares of the highest filled and the lowest empty state are means over any states that are degenerate with them. Those within 0.3 eV can differ, since a flatter band nearby can outweigh that state.", "The rest of the states lies in shells that aren't named, such as most elements' outer s, or in no orbital, as between the atoms. Most metals' empty p shells aren't projected on, so their neighbours' counts and shares take in part of that weight.", "The empty d shell of Sr is projected on for the shares, and not for the counts.", "The d shell of Sr is wide enough to take in part of the neighbours' states, so its weight in the filled states can be too high.", "The remaining notes are on the crystal's structure and ground state.", "In our tests on oxides, the gap in r²SCAN with a U missed measured ones by 0.5 eV on average, and was about as often too wide as too narrow.", "r²SCAN+U can choose the wrong magnetic order, or give one to a crystal that really has none."], "values": {"filled_shells": {"Fe 3d": {"electrons_per_atom": 5.6, "centre_eV": -5.78, "lower_mark_eV": -7.6, "upper_mark_eV": -1.9}, "H 1s": {"electrons_per_atom": 0.4, "centre_eV": -6.67, "lower_mark_eV": -8.2, "upper_mark_eV": -3.6}, "B 2p": {"electrons_per_atom": 1.1, "centre_eV": -6.49, "lower_mark_eV": -8.6, "upper_mark_eV": -3.3}, "P 3p": {"electrons_per_atom": 1.1, "centre_eV": -5.0, "lower_mark_eV": -7.8, "upper_mark_eV": -2.3}, "O 2p": {"electrons_per_atom": 5.1, "centre_eV": -2.97, "lower_mark_eV": -7.1, "upper_mark_eV": -0.4}}, "shares_within_0.3_eV_of_the_valence_band_top_percent": {"O 2p": 96, "Fe 3d": 2, "the rest": 1}, "shares_within_0.3_eV_of_the_conduction_band_bottom_percent": {"Fe 3d": 91, "O 2p": 7, "the rest": 1}, "shares_of_the_highest_filled_state_percent": {"O 2p": 96, "Fe 3d": 2, "the rest": 1}, "shares_of_the_lowest_empty_state_percent": {"Fe 3d": 93, "O 2p": 5, "the rest": 1}}, "structure": {"cell": {"a": 10.43, "b": 8.331, "c": 9.336, "beta": 117.18}, "sites": [["Sr", "4e", 0, 0.1505, 0.25], ["Fe", "4c", 0.25, 0.25, 0], ["H", "8f", 0.0208, 0.305, 0.5911], ["B", "4e", 0, 0.5363, 0.25], ["P", "8f", 0.2187, 0.0641, 0.6787], ["O", "8f", 0.0552, 0.3648, 0.8953], ["O", "8f", 0.1136, 0.4246, 0.2582], ["O", "8f", 0.1431, 0.1911, 0.5538], ["O", "8f", 0.1744, 0.1093, 0.1164], ["O", "8f", 0.1848, 0.083, 0.8221]], "relaxed_in": "r²SCAN+U (U = 2.5 eV on Fe)", "starting_structure": "a calculated one from the Materials Project"}, "ground_state": {"method": "r²SCAN+U", "program": "our DFT code", "energy_above_hull_meV_per_atom": 0, "magnetic_order": "antiferromagnetic"}, "notes_on_the_results": {"notes": ["The remaining notes are on the crystal's structure and ground state.", "The crystal's relaxation began in space group P-1 with 34 atoms in the primitive cell, and ended within 0.03 Å of the higher symmetry of space group C2/c."]}, "run_times": {"this_property": ["Our DFT code, r²SCAN+U single point with density of states, 2 runs (34 atoms, 48 k-points, 567-point k-mesh for the density of states, spin-polarised): 3.1 min each on 16 vCPUs (AMD EPYC).", "Of these, the runs added for the analysis of the shells (methods run: r²SCAN+U) used 50 vCPU-minutes.", "Of these, the runs added for the analysis of the band edges (methods run: r²SCAN+U) used 50 vCPU-minutes.", "A calculation may also rest on runs that weren't added for it."]}}